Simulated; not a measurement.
{"formula": "CoCrGeO6", "space_group": "P4_2nm", "property": "magnetic moments under pressure", "method": {"name": "r²SCAN+U (U = 2.3 eV on Co and 1 eV on Cr), from cells of slightly less and more volume with the shape and atoms relaxed, at 0 K", "program": "dft", "known_error": "In our tests of r²SCAN on three strongly magnetic metals, the net moment's fall with pressure was within 12% of the measured one in two of them, but three times too small in YFe₂, and in 29 crystals whose d ln m/d ln V was 1 or more, another meta-GGA found no magnetic order in half, and typically differed by a factor of two in the rest."}, "notes": ["The remaining notes are on the crystal's structure and ground state.", "r²SCAN+U can choose the wrong magnetic order, or give one to a crystal that really has none."], "caution": "The crystal's structure or ground state is in some doubt; see the notes after the results.", "values": {"log_moment_slope_with_log_volume": 1.25, "hydrostatic_bulk_modulus_GPa": 251}, "structure": {"cell": {"a": 4.359, "c": 8.63}, "sites": [["Co", "2a", 0, 0, 0], ["Cr", "2a", 0, 0, 0.3333], ["Ge", "2a", 0, 0, 0.6678], ["O", "4c", 0.1963, 0.1963, 0.8333], ["O", "4c", 0.1952, 0.1952, 0.1676], ["O", "4c", 0.1964, 0.1964, 0.5002]], "relaxed_in": "r²SCAN+U (U = 2.3 eV on Co and 1 eV on Cr)", "starting_structure": "a calculated one from the Alexandria database"}, "ground_state": {"method": "r²SCAN+U", "program": "dft", "energy_above_hull_meV_per_atom": 98, "magnetic_order": "ferromagnetic"}, "notes_on_the_results": {"notes": ["With 2% less and more volume (steps of 0.02 in ln V), and the shape and atoms relaxed, in the same magnetic order, the pressure changes by +5.29 and −4.75 GPa, which is a bulk modulus of 251 GPa. Each 1% of volume changes a by 0.39% and c by 0.21%.", "The integral of the spin density's size, which is 0.32 μB per atom, changes by −2.46% when squeezed and by +2.56% when stretched, so d ln m/d ln V is 1.25. The net moment doesn't change.", "The remaining notes are on the crystal's structure and ground state.", "The crystal comes out as a metal with its U, which suits insulators: a U favours moments, and an order of charges or orbitals that would open a gap can be missed."]}, "run_times": {"this_property": ["r²SCAN+U relaxation in a fixed cell, 5 runs (18 atoms, 512 k-points, spin-polarised): from 29 s (1 step) to 58 s (4 steps) on 16 vCPUs (AMD EPYC), summing to 3.9 min."]}}